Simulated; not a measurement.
{"formula": "SrMg3Cu2", "space_group": "P6/mmm", "property": "electric field gradients and quadrupole couplings", "method": {"name": "r²SCAN", "program": "dft", "known_error": "In our tests on 74 crystals, 83 quadrupole couplings of various elements lay typically 10% from the measured ones, and within 25% four times in five, though small ones can be far off."}, "notes": ["The gradients are for atoms at rest. Vzz is the tensor's principal value of largest size. A coupling is the size of eQVzz/h, for the isotope's tabulated quadrupole moment Q (Stone, IAEA, INDC(NDS)-0833, 2021). A site's number counts its element's sites in the structure's order."], "caution": "Some of these results are doubtful; see the notes after them.", "structure": {"cell": {"a": 10.147, "c": 4.42}, "sites": [["Sr", "1a", 0, 0, 0], ["Sr", "2d", "1/3", "2/3", 0.5], ["Mg", "3f", 0.5, 0, 0], ["Mg", "6k", 0.2974, 0, 0.5], ["Cu", "6l", 0.1834, 0.3668, 0]], "relaxed_in": "r²SCAN", "starting_structure": "a calculated one from the Alexandria database"}, "values": {"sites": {"Sr1": {"Vzz_1e21_V_per_m2": 4.69, "asymmetry": 0.0, "isotope": "87Sr", "quadrupole_coupling_size_MHz": 34.6, "highest_NQR_line_MHz": 5.77}, "Sr2": {"Vzz_1e21_V_per_m2": null}, "Mg1": {"Vzz_1e21_V_per_m2": -1.05, "asymmetry": 0.41, "isotope": "25Mg", "quadrupole_coupling_size_MHz": 5.08, "highest_NQR_line_MHz": 1.48}, "Mg2": {"Vzz_1e21_V_per_m2": 1.29, "asymmetry": 0.03, "isotope": "25Mg", "quadrupole_coupling_size_MHz": 6.18, "highest_NQR_line_MHz": 1.86}, "Cu": {"Vzz_1e21_V_per_m2": 2.09, "asymmetry": 0.09, "Vzz_axis": "at right angles to c", "isotope": "63Cu", "quadrupole_coupling_size_MHz": 11.1, "highest_NQR_line_MHz": 5.57}}}, "ground_state": {"method": "r²SCAN", "program": "dft", "energy_above_hull_meV_per_atom": 60, "magnetic_order": "none"}, "notes_on_the_results": {"notes": ["In 10²¹ V/m², Vzz comes out as +0.37 (asymmetry 0.00) at Sr2. That isn't given as a value, since it changes much with the k-points.", "Among the atoms of Cu, Vzz lies along 3 different directions.", "By Löwdin's projections, Cu's d orbitals hold 9.85 electrons, and dxy + dx²−y² − (dxz + dyz)/2 − dz² is 0.00, with z along the axis of Vzz. These counts move charge from anions to cations, so they compare only between sites with like neighbours, and to about 0.03 electron. A positive imbalance makes Vzz more positive, but uneven p orbitals, which aren't counted, often outweigh it.", "At Sr1, Mg1 and Mg2, a coarser mesh of k-points may change the gradient by up to a quarter, or by 0.04 × 10²¹ V/m² where it is small."]}, "run_times": {"this_property": ["r²SCAN single point with electric field gradients (18 atoms, 735 k-points): 21 s on 16 vCPUs (Intel Xeon).", "r²SCAN single point with electric field gradients (18 atoms, 275 k-points): 60 s on 4 vCPUs (Intel Xeon).", "r²SCAN single point (18 atoms, 275 k-points): 83 s on 4 vCPUs (Intel Xeon).", "Together these used 15 vCPU-minutes."]}}